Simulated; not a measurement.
{"title": "On NiCl₂(10-14) with one added NiCl₂ unit, one Ni atom takes 1 CO", "sort": "ligand addition", "process": "A model of a step in thermal atomic layer etching. Materials and reagents are varied systematically, so this pair needn't be a known or workable etch.", "surface": "NiCl₂(10-14) with one added NiCl₂ unit. The reacting atom is the added Ni. As prepared it has 4 Cl as neighbours, of which 1 Cl is terminal. But the starting surface here is a rebuilt form that a search found, 0.07 eV below the prepared one in r²SCAN+rVV10, in which the Ni atom has moved 2.9 Å and has 4 Cl as neighbours.", "notation": "Each energy is that of its equation's right side less the left, so it's negative where energy is released. What isn't in square brackets is a gas.", "series": [{"series": "On chlorides, heavier halides and chlorinated surfaces, a metal atom takes 1 CO", "what_changes": "the surface", "here": "NiCl₂(10-14) with one added NiCl₂ unit"}, {"series": "On NiCl₂(10-14) with one added NiCl₂ unit, one Ni atom takes 1 of a neutral base", "what_changes": "the ligand", "here": "CO"}, {"series": "On NiCl₂(10-14) with one added NiCl₂ unit, one Ni atom takes one CO after another", "what_changes": "their number", "here": 1}], "method": {"slab": "The slab was cut from the crystal, at r²SCAN+rVV10's lattice, as a stoichiometric and nonpolar one whose ending the learned potential PET-MAD chose. Both its sides were relaxed in r²SCAN+rVV10 before its lowest atoms were held. One formula unit was then put on top, in the lowest place that the potential found, as a model of a rough surface. Its ions start in high spin, all parallel. The searches for lower electronic states keep that order, and no Hubbard U is used. For this record DFT relaxed all but the 18 held atoms of the slab's 75 (Ni₂₅Cl₅₀), in a periodic cell of 12.48 by 12.48 Å at 112° (1.44 nm²) that is 30 Å high.", "dft": "Plane-wave PAW DFT in our DFT code, with a cutoff of 570 eV (around which the plane waves fade out), the Γ point alone, Gaussian smearing of 0.02 eV and a dipole correction. Each gas is one molecule in a box, at the same cutoff. Structures were converged on r²SCAN+rVV10's own forces, to 0.03 eV/Å unless a doubt says otherwise, by our optimiser, in which a learned potential only chooses the next point. Each energy is then a single point with a search for lower electronic states, magnetic ones included. The values in HSE06-D3(BJ), rev-vdW-DF2, RPBE and ωB97M-V are such single points on r²SCAN+rVV10's structures, and not those methods' own minima or saddles. RPBE has no dispersion term, so can put a state that dispersion binds, as it does a large adsorbed molecule, far too high.", "search": "Each changed surface was searched with the potential PET-MAD-S 1.6, learned from r²SCAN without spin, with D3(BJ) added, in 384 to 480 relaxations from random starts, short hot dynamics, ligands placed anew and hops of anions. That potential was shown Mg in place of Ni, and Zn for the reacting atom, and in a second search Ni itself there, for low spin. The lowest forms were then annealed and ranked again by a second learned potential, for further starts. Only forms in which every ligand is whole and bonded to the reacting atom, and no other metal atom has moved by over 1.6 Å, were counted. Those counts include a deeper search, from new starts and with more moves of anions, for the surface without its Ni atom and 2 Cl. The vacancy was also searched without the limit on moves, which gained 0.1 eV at most. More starts were then made from these states' forms and their relatives' (with other ligands, or more or fewer, on this slab or a like one), and most were first relaxed and ranked with a second learned potential. Such a start led DFT to the given form of [the starting surface]. This record's counts and times leave out that ranking, and the starts that weren't kept. Molecules' shapes and spins were searched with the learned potential OrbMol-v2. DFT relaxed the lowest one or few of each, and its own lowest is given. A lower form may exist.", "crystal": "The bulk crystal is NiCl₂ in the space group R-3m, relaxed in r²SCAN+rVV10, with a 7×7×7 mesh of k-points. It starts as a ferromagnet, and its largest moment in μB ends at 1.7 in HSE06-D3(BJ), 1.5 in RPBE, 1.4 in rev-vdW-DF2, 1.6 in r²SCAN+rVV10 and 1.7 in ωB97M-V."}, "known_errors": ["This sort of step hasn't been checked against measurements on surfaces.", "A search with twice the effort and another seed led DFT to a form of one of the changed surfaces over 0.1 eV lower in 11 of 46 repeated cases (by up to 1.33 eV). Those repeats were made without any deeper search. On halides, slabs with 1.5 to 2.1 times the atoms changed 12 cases' energies by 0.076 eV on average (2.1% of their mean size), and by at most 0.22. VASP, on the same structures and where it found the same total moments, changed 26 cases' energies by 0.035 eV on average (1.3% of their mean size), and by at most 0.18. A finer k-mesh changed 24 cases' energies by 0.007 eV on average (0.2% of their mean size), and by at most 0.08.", "With two or more ligands on the atom, one search alone can miss a far lower form. ", "Molecules and crystals passed our check of the changes between like cases, against measured or tabulated enthalpies, which include the vibrations that these energies lack. r²SCAN+rVV10's mean errors, with their shares of the enthalpies' mean size, were 0.17 eV (5%) for 19 sublimations of halides, 0.10 eV (9%) for 13 gaseous dimers and adducts, 0.31 eV (33%) for 9 gas reactions that each exchange two to four F for Cl (half of it from InF₃ alone) and 0.33 eV (35%) for 4 reactions that form gaseous acetylacetonates. In the first two groups its values mostly lie above the enthalpies. On r²SCAN+rVV10's structures the four shares were 4, 8, 50 and 52% in HSE06-D3(BJ); 11, 10, 39 and 46% in rev-vdW-DF2; 43, 42, 41 and 53% in RPBE; 4, 5, 35 and 24% in ωB97M-V.", "Energies are electronic ones, extrapolated to no smearing, with no zero-point, thermal or entropy terms and no spin–orbit coupling. They hold for this slab and coverage, and the slab's size wasn't varied for this case.", "These are differences between minima. No barrier was calculated, nor any decomposition of the ligands, and each gas is the one written molecule, though some would condense or form larger ones."], "values": [{"quantity": "energy to take up the last ligand", "definition": "[the starting surface] + CO → [the surface with 1 CO on its Ni atom]", "eV": {"r²SCAN+rVV10": -1.11, "HSE06-D3(BJ)": -0.86, "rev-vdW-DF2": -1.24}}, {"quantity": "energy for the atom to leave with its ligands", "definition": "[the surface with 1 CO on its Ni atom] → [the surface without its Ni atom and 2 Cl] + NiCl₂(CO)", "eV": {"r²SCAN+rVV10": 1.77, "HSE06-D3(BJ)": 1.73, "rev-vdW-DF2": 1.42, "RPBE": 0.27}, "agreement": "The 3 methods with dispersion agree on the sign, and span 0.35 eV, or 20% of r²SCAN+rVV10's value. RPBE, without dispersion, has the same sign as r²SCAN+rVV10."}, {"quantity": "energy for the atom to leave as its plain halide", "definition": "[the starting surface] → [the surface without its Ni atom and 2 Cl] + NiCl₂", "eV": {"r²SCAN+rVV10": 1.54, "HSE06-D3(BJ)": 1.44, "rev-vdW-DF2": 1.03, "ωB97M-V": 1.49}}, {"quantity": "energy of the whole removal from this site", "definition": "[the starting surface] + CO → [the surface without its Ni atom and 2 Cl] + NiCl₂(CO)", "eV": {"r²SCAN+rVV10": 0.66, "HSE06-D3(BJ)": 0.86, "rev-vdW-DF2": 0.18, "ωB97M-V": 1.1}}, {"quantity": "energy of the whole removal from the bulk crystal", "definition": "[one Ni atom's share of the bulk crystal] + CO → NiCl₂(CO)", "eV": {"r²SCAN+rVV10": 1.73, "HSE06-D3(BJ)": 1.98, "rev-vdW-DF2": 1.18, "RPBE": 0.24, "ωB97M-V": 2.22}, "agreement": "The 4 methods with dispersion agree on the sign, and span 1.04 eV, or 60% of r²SCAN+rVV10's value. RPBE, without dispersion, has the same sign as r²SCAN+rVV10."}], "notes": ["For the surface with 1 CO on its Ni atom, a form whose total moment is 2 μB smaller lies only 0.16 eV higher in r²SCAN+rVV10. The other methods didn't calculate it.", "With 1 CO, the Ni atom has moved 3.8 Å from its place in the rebuilt surface.", "For NiCl₂(CO), a form whose total moment is 2 μB smaller lies only 0.15 eV higher in r²SCAN+rVV10. The other methods didn't calculate it.", "In RPBE and rev-vdW-DF2 a slab has next to no gap where r²SCAN+rVV10 gives it one, so those values are less sure.", "RPBE's values are less sure, since the program warned of the starting surface (lower energy magnetic state)."], "states": {"about": "All of these are r²SCAN+rVV10's, unless a key names another method. An atom's number is its place in the cell, and a bonded neighbour is any atom within about 1.3 times the sum of the covalent radii. Atoms' moments are Hirshfeld's. A slab's gap and edges are those of the whole thin slab at its k-points, surface states and underside included, so they aren't the material's own. Where a molecule has no bound empty level, its LUMO is a state of its box. The dipole is the whole cell's, and is positive where its positive end is on top. Numbers differ from state to state. Positions are those of the reacting atom, its ligands and their bonded neighbours, or of the atoms around a vacancy, with the vacuum along +z.", "each": [{"state": "the starting surface", "formula": "Ni₂₅Cl₅₀", "other_starts_relaxed_by_dft_lie_higher_by_eV": [0.07], "bonded_neighbours_Å": {"Ni73": "Cl74 2.17, Cl75 2.17, Cl66 2.31, Cl57 2.39"}, "bonds_that_tie_it_to_the_surface_Å": {"Ni73": [2.17, 2.17, 2.31, 2.39]}, "bader_charges_e": {"Ni73": 1.08}, "moments_muB": {"cell": 50.0, "Ni73": 1.66, "sizes on the other Ni": "1.59 to 1.62"}, "gap_eV": {"r²SCAN+rVV10": 1.29, "HSE06-D3(BJ)": 3.14}, "band_edges_from_the_vacuum_eV": {"r²SCAN+rVV10": {"highest_filled": -6.88, "lowest_empty": -5.59}, "HSE06-D3(BJ)": {"highest_filled": -7.68, "lowest_empty": -4.53}}, "dipole_e_Å": -0.1, "positions_Å": "Cl57 4.58 16.04 13.82; Cl66 2.78 13.38 14.08; Ni73 3.72 14.78 15.66; Cl74 5.49 13.60 16.13; Cl75 1.97 15.98 16.12"}, {"state": "the surface with 1 CO on its Ni atom", "formula": "Ni₂₅COCl₅₀", "other_starts_relaxed_by_dft_lie_higher_by_eV": [0.0, 0.02, 0.16, 0.35, 0.39, 0.39], "bonded_neighbours_Å": {"Ni73": "C76 1.87, Cl75 2.17, Cl74 2.23, Cl61 2.29"}, "bonds_that_tie_it_to_the_surface_Å": {"Ni73": [2.17, 2.23, 2.29]}, "ligands'_bonds_to_metal_atoms_Å": ["CO: C76–Ni73 1.87"], "rise_from_its_starting_place_Å": 0.32, "bader_charges_e": {"Ni73": 1.07, "C76": 1.14, "sum over the ligands": 0.01}, "moments_muB": {"cell": 50.0, "Ni73": 1.53, "sizes on the other Ni": "1.59 to 1.62"}, "gap_eV": {"r²SCAN+rVV10": 0.74, "HSE06-D3(BJ)": 2.52}, "band_edges_from_the_vacuum_eV": {"r²SCAN+rVV10": {"highest_filled": -6.3, "lowest_empty": -5.56}, "HSE06-D3(BJ)": {"highest_filled": -7.04, "lowest_empty": -4.52}}, "dipole_e_Å": 0.36, "positions_Å": "Cl61 5.52 11.28 13.72; Ni73 5.71 11.60 15.98; Cl74 5.00 13.71 16.05; Cl75 7.87 11.63 16.09; C76 4.06 10.82 16.39; O77 3.02 10.42 16.55"}, {"state": "CO", "formula": "CO", "bader_charges_e": {"C1": 1.21}}, {"state": "the surface without its Ni atom and 2 Cl", "formula": "Ni₂₄Cl₄₈", "other_starts_relaxed_by_dft_lie_higher_by_eV": [0.0], "bonded_neighbours_Å": {"Cl57": "Ni16 2.41, Ni22 2.41, Ni23 2.41", "Cl65": "Ni22 2.30, Ni23 2.30", "Ni22": "Cl64 2.30, Cl65 2.30, Cl46 2.32, Cl55 2.41, Cl57 2.41", "Ni23": "Cl60 2.30, Cl65 2.30, Cl48 2.32, Cl72 2.41, Cl57 2.41", "Cl72": "Ni19 2.41, Ni23 2.41, Ni24 2.41", "Ni24": "Cl60 2.30, Cl61 2.30, Cl58 2.32, Cl72 2.41, Cl59 2.41", "Ni19": "Cl53 2.38, Cl50 2.39, Cl51 2.39, Cl58 2.39, Cl48 2.39, Cl72 2.41"}, "moments_muB": {"cell": 48.0, "sizes on the other Ni": "1.59 to 1.62"}, "gap_eV": {"r²SCAN+rVV10": 1.77, "HSE06-D3(BJ)": 3.66}, "dipole_e_Å": -0.01, "positions_Å": "Ni19 12.09 2.51 11.15; Ni22 6.80 3.92 13.48; Ni23 9.66 1.99 13.48; Ni24 12.52 0.06 13.48; Cl57 9.17 4.35 13.55; Cl65 7.41 1.73 13.86; Cl72 12.03 2.42 13.55"}, {"state": "NiCl₂(CO)", "formula": "NiCOCl₂", "other_starts_relaxed_by_dft_lie_higher_by_eV": [0.15], "bonded_neighbours_Å": {"Ni1": "C4 1.85, Cl3 2.09, Cl2 2.09"}, "bader_charges_e": {"Ni1": 1.02, "Cl2": -0.51, "Cl3": -0.51, "C4": 1.14}, "moments_muB": {"molecule": 2.0, "Ni1": 1.46, "Cl2": 0.25, "Cl3": 0.25}, "homo_lumo_gap_eV": {"r²SCAN+rVV10": 1.3, "HSE06-D3(BJ)": 3.14}, "positions_Å": "Ni1 7.46 7.37 8.20; Cl2 7.67 7.17 6.12; Cl3 6.33 6.82 9.87; C4 8.82 8.48 8.78; O5 9.64 9.16 9.14"}, {"state": "NiCl₂", "formula": "NiCl₂", "bonded_neighbours_Å": {"Ni1": "Cl3 2.04, Cl2 2.04"}, "bader_charges_e": {"Ni1": 0.99, "Cl3": -0.49}, "moments_muB": {"molecule": 2.0, "Ni1": 1.55, "Cl2": 0.22, "Cl3": 0.22}}]}, "run_times": ["r²SCAN+rVV10 relaxation in our DFT code, with the learned potential PET-MAD choosing the steps, 12 runs (72 to 77 atoms): 136 to 642 s each on 16 vCPUs (AMD EPYC, Intel Xeon, Intel Xeon 6975P-C).", "r²SCAN+rVV10 single point in our DFT code, with a search for lower electronic states, 12 runs (72 to 77 atoms): 109 to 458 s each on 16 vCPUs (AMD EPYC, AMD EPYC 9755, Intel Xeon).", "search for low forms with the learned potential PET-MAD and D3(BJ), 6 runs (72 to 77 atoms): 598 to 1,167 s each on 16 vCPUs (AMD EPYC, Intel Xeon).", "search for low forms with the learned potential PET-MAD and D3(BJ) (75 atoms): 799 s on 32 vCPUs (AMD EPYC).", "rev-vdW-DF2 single point in our DFT code, with a search for lower electronic states, 3 runs (72 to 77 atoms): 93 to 314 s each on 16 vCPUs (AMD EPYC, AMD EPYC 9755, Intel Xeon).", "RPBE single point in our DFT code, with a search for lower electronic states, 3 runs (72 to 77 atoms): 56 to 120 s each on 16 vCPUs (AMD EPYC, AMD EPYC 9755).", "HSE06-D3(BJ) single point in our DFT code, with a search for lower electronic states (75 atoms): 23 s on one H100.", "ωB97M-V single point in our DFT code, with a search for lower electronic states (75 atoms): 65 s on one H100.", "anneals by molecular dynamics, and relaxations with a learned potential, and not DFT, 3 runs (72 to 77 atoms): 84 to 115 s each on one shared H100.", "HSE06-D3(BJ) single point in our DFT code, with a search for lower electronic states, 2 runs (72 to 77 atoms): 20 to 22 s each on one H200.", "search for a molecule's low forms with the learned potential OrbMol-v2, 3 runs (3 to 5 atoms): 7 to 17 s each on 8 vCPUs (AMD EPYC, Intel Xeon).", "r²SCAN+rVV10 relaxation of a molecule in our DFT code, with the learned potential OrbMol-v2 choosing the steps, 4 runs (2 to 5 atoms): 11 to 93 s each on 16 vCPUs (AMD EPYC).", "r²SCAN+rVV10 single point of a molecule in our DFT code, with a search for lower electronic states, 3 runs (2 to 5 atoms): 36 to 168 s each on 8 vCPUs (AMD EPYC).", "rev-vdW-DF2 single point of a molecule in our DFT code, with a search for lower electronic states, 2 runs (2 to 3 atoms): 18 to 54 s each on 8 vCPUs (AMD EPYC).", "RPBE single point of a molecule in our DFT code, with a search for lower electronic states, 2 runs (2 to 3 atoms): 11 to 25 s each on 8 vCPUs (AMD EPYC).", "HSE06-D3(BJ) single point of a molecule in our DFT code, with a search for lower electronic states (2 atoms): 18 s on 8 vCPUs (AMD EPYC).", "ωB97M-V single point of a molecule in our DFT code, with a search for lower electronic states (2 atoms): 92 s on 8 vCPUs (AMD EPYC).", "ωB97M-V single point in our DFT code, with a search for lower electronic states (72 atoms): 67 s on one H200.", "r²SCAN+rVV10 single point of a molecule in our DFT code, with a search for lower electronic states (5 atoms): 69 s on 16 vCPUs (AMD EPYC).", "rev-vdW-DF2 single point of a molecule in our DFT code, with a search for lower electronic states (5 atoms): 43 s on 16 vCPUs (AMD EPYC).", "RPBE single point of a molecule in our DFT code, with a search for lower electronic states (5 atoms): 26 s on 16 vCPUs (AMD EPYC).", "HSE06-D3(BJ) single point of a molecule in our DFT code, with a search for lower electronic states, 2 runs (3 to 5 atoms): 12 to 13 s each on one H200.", "ωB97M-V single point of a molecule in our DFT code, with a search for lower electronic states (5 atoms): 28 s on one H100.", "ωB97M-V single point of a molecule in our DFT code, with a search for lower electronic states (3 atoms): 22 s on one H200.", "r²SCAN+rVV10 single point of the bulk crystal in our DFT code, with a search for lower electronic states (3 atoms): 4 s on 16 vCPUs (AMD EPYC).", "rev-vdW-DF2 single point of the bulk crystal in our DFT code, with a search for lower electronic states (3 atoms): 5 s on 16 vCPUs (AMD EPYC).", "RPBE single point of the bulk crystal in our DFT code, with a search for lower electronic states (3 atoms): 4 s on 16 vCPUs (AMD EPYC).", "HSE06-D3(BJ) single point of the bulk crystal in our DFT code, with a search for lower electronic states (3 atoms): 46 s on 16 vCPUs (AMD EPYC).", "ωB97M-V single point of the bulk crystal in our DFT code, with a search for lower electronic states (3 atoms): 14 s on one H200."]}